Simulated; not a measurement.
{"property": "core-level binding energies and their shifts (XPS)", "surface": "bare β-Ga₂O₃(010)", "species": "SiHCl3 (trichlorosilane), after a reaction on the surface. It is split into Cl2HSi (bonded to the surface's Ga and O) and Cl (bonded to the surface's Ga). Within the adsorbate 1 Si–Cl bond opened. Within the slab 1 Ga–O bond opened.", "structure_from": "r²SCAN+rVV10 in our DFT code relaxed it, after a search with a learned potential. That search was for the whole adsorbate and met this product on the way, so other products may lie lower, and the barrier to it wasn't calculated. In that functional it lies at -3.36 eV from the clean slab and the free adsorbate.", "series": ["Core levels of the products of the adsorption of the chlorosilanes on bare β-Ga₂O₃(010), changing the number of Cl", "Core levels of the products of the adsorption of SiHCl3 on bare oxides, changing the oxide", "Core levels of the products of the adsorption of SiHCl3 on β-Ga₂O₃(010), changing how the surface is ended"], "slab": "The slab was cut from the bulk crystal, with 6 planes, of which the lowest 2 are held. Its back is bare and relaxed. Here its cell has 48 Ga, 72 O, Si, H and 3 Cl in all, on 1.37 nm², which makes 0.73 of the added species per nm². The clean face is metastable, as a rearranged form of a slab of 120 atoms lies about 1.2 eV lower in r²SCAN+rVV10.", "definition": "A binding energy is the energy that takes one electron out of that atom's core shell, with the other electrons relaxed and the nuclei held, as in the main line of an X-ray photoelectron spectrum (XPS). It counts from the clean face's vacuum level, with the substrate's own lines held where they are on the clean face, as spectra are aligned in practice. A measured spectrum counts from the sample's Fermi level, and so lies several eV lower, so it's the distances between the lines here, the substrate's included, that compare with one. A shift is this line less the other, so that a positive one is a higher binding energy. Its initial-state part is the change in the depth of the shell's Kohn–Sham level without a hole, and its final-state part is the rest, which is negative where the hole is better screened. Satellites, multiplets and vibrations are left out.", "method": "Plane-wave PAW DFT in VASP 6.6.1, in r²SCAN, HSE06 and PBEsol, all on that one structure, with a cutoff of 450 eV, real-space projectors, Gaussian smearing of 0.05 eV, the Γ point, and the Coulomb kernel cut off across the vacuum. The PAW files are Ga_d, O, Si_GW, H and Cl_GW. Each energy is the difference of two self-consistent total energies, with and without the hole (ΔSCF). The hole is spherical and has no spin, and the rest of the core is frozen. The runs have no spin. The electron leaves the slab. Our own classical correction turns the thin slab, with a hole in every cell, into a thick solid with one hole. It treats the hole as a charge in a layered dielectric (after Komsa and Pasquarello, Phys. Rev. Lett. 110, 095505, 2013), whose permittivity is the slab's own answer to a field in r²SCAN. With a hole the bands' fillings are held, with few or no empty bands, so VASP's warnings of too few bands and of their order are expected. The energy is minimised until a step gains under 3 meV, or for at most 16 steps (twice, if those still gain over 30), in PBEsol from the ground state's orbitals, and then in each other functional from the last one's. That aims at the state which grows out of the ground state, though where the hole pulls an empty level down, electrons can drift into it. Charges are Bader's, from critic2, and count the hole's own. They're only a rough guide to a shift, since a hole makes its atom's basin swell, and the border between two atoms of one element moves easily. So a species' gain of Bader electrons overstates what the hole draws from the slab, most of all where its atom is bonded to the surface. A bond here is a distance within about 0.4 Å of the sum of two covalent radii. For H that is 0.3 Å, so a line's fragment may be named without an H that bridges to the surface.", "scale": "The calculation gives only differences, so each functional is made to match one measured line of each element, which no shift depends on: Si 2p3/2 at 107.1 eV in SiH4 gas (our estimate from the 107.3 eV that Ozaki et al., 2016 give for Si 2p, which we take for the doublet's centre); Cl 2p3/2 at 207.39 eV in HCl gas (as given by Beach, 1985); Ga 2p3/2 at 1116.4 eV from the Fermi level in gallium (as given by the X-Ray Data Booklet), with HSE06 made to match r²SCAN on GaMe3 gas instead; O 1s at 539.9 eV in H2O gas (as given by Ozaki et al., 2016). ", "known_errors": "Our lab check was on OH, water and small molecules on oxides, half of them on TiO₂. r²SCAN missed 14 measured shifts between two lines of one element in one sample by 0.30 eV on average, or 11% of their mean size (HSE06 by 0.31 eV and PBEsol by 0.29 eV), and by 1.1 at most, and had the right sign in 14 of the 14 of 0.2 eV or more. It missed 4 distances between lines of unlike elements by 0.34 eV on average, or 0.16% (HSE06 by 0.26 eV and PBEsol by 0.53 eV), and by 0.5 at most. That met our own marks. It had no case like this one, with such a species on this sort of substrate, so these values' errors may be larger. The scale of Ga is set in a metallic crystal, and carries over to other materials less well. On such scales r²SCAN's binding energies of gases were off from measurements by -0.1 to +0.1 eV for Sn, -1.2 to -0.3 eV for Ti, -1.1 to -0.3 eV for Cr, +0.3 to +0.4 eV for Fe and +0.2 to +0.9 eV for Co (at most 0.3%), and no other element was tested. A distance between such a line and another element's has that error too, and shifts between like compounds should be surer. On the molecules by which we chose the PAW files, r²SCAN's shifts differed on average from those of all-electron PySCF, whose whole core relaxes, by 0.18 eV for Si (7%; 6 molecules; 0.11 eV in the final-state part alone), 0.09 eV for Cl (3%; 7 molecules; 0.03 eV in the final-state part alone), 0.04 eV for Ga (2%; 4 molecules; 0.29 eV in the final-state part alone) and 0.03 eV for O (2%; 8 molecules; 0.05 eV in the final-state part alone). In tests on a few insulators and semiconductors, a line moved by 0.03 eV on average and 0.16 at most with the holes twice as far apart, at the same coverage (21 holes, in PBEsol); by 0.03 eV on average and 0.10 at most with a thicker slab (9 holes, in PBEsol); by 0.01 eV on average and 0.08 at most with a finer k-mesh (15 holes, in PBEsol); by 0.03 eV on average and 0.13 at most with a cutoff of 600 eV and exact projectors (9 holes, in r²SCAN). Between our thin slabs of one compound, the distance of the substrate's own lines from each other varies by up to about 0.4 eV (0.7 in SrTiO₃). No shift of a surface species from a free molecule was checked against measurements, and such a one also has the error of the face's vacuum level. The lines are for this coverage, and include the field of the species in the other cells. In three PBEsol tests outside metals, a quarter of the coverage moved a line by 0.14 to 0.37 eV, or 14 to 27% of the species' change to the vacuum level. A line also depends on its structure: bonds 0.02 Å shorter moved one molecule's Hf 4f by 0.22 eV.", "substrate": {"about": "Its own lines are of a hole on one atom near the clean slab's middle, which is only 4 Å under its outermost atoms, moved by their initial-state shifts to the mean of that element's atoms there.", "binding_energy_eV": {"Ga 2p3/2": {"r²SCAN": 1123.11, "HSE06": 1123.21, "PBEsol": 1122.89}, "O 1s": {"r²SCAN": 536.34, "HSE06": 536.29, "PBEsol": 536.42}}, "standard_deviation_of_those_atoms'_levels_in_r²SCAN_eV": {"Ga": 0.11, "O": 0.21}, "electronic_permittivity_in_the_slab's_middle_in_r²SCAN": 3.9, "change_of_the_vacuum_level_from_the_clean_face's_in_r²SCAN_eV": -0.42}, "lines": [{"line": "Si 2p3/2", "atom": "Si1", "which_is": "Si in Cl2HSi, bonded to H and 2 Cl, and to O of the surface", "atoms_like_it_with_itself": 1, "bond_lengths_ang": {"H": [1.47], "Cl": [2.03, 2.11], "surface O": [1.61]}, "height_over_the_clean_face's_outermost_heavy_atom_ang": 1.8, "binding_energy_eV": {"r²SCAN": 109.15, "HSE06": 109.23, "PBEsol": 108.9}, "shifts": [{"from": "free SiHCl3's Si bonded to H and 3 Cl", "eV": {"r²SCAN": -0.4, "HSE06": -0.37, "PBEsol": -0.48}, "initial-state_part_in_r²SCAN_eV": 0.69, "final-state_part_in_r²SCAN_eV": -1.09}], "in_r²SCAN": {"bader_charge_without_and_with_the_hole_e": [2.9, 2.47], "species'_gain_of_bader_electrons_with_the_hole": 0.33, "correction_for_the_hole's_images_already_included_eV": 2.45}}, {"line": "Cl 2p3/2", "atom": "Cl2", "which_is": "Cl, bonded to 2 Ga of the surface", "atoms_like_it_with_itself": 1, "bond_lengths_ang": {"surface Ga": [2.27, 2.41]}, "height_over_the_clean_face's_outermost_heavy_atom_ang": 1.6, "binding_energy_eV": {"r²SCAN": 205.47, "HSE06": 205.49, "PBEsol": 205.45}, "shifts": [{"from": "free SiHCl3's Cl bonded to Si", "eV": {"r²SCAN": -1.13, "HSE06": -1.1, "PBEsol": -1.14}, "initial-state_part_in_r²SCAN_eV": 0.54, "final-state_part_in_r²SCAN_eV": -1.67}], "in_r²SCAN": {"bader_charge_without_and_with_the_hole_e": [-0.56, 0.09], "species'_gain_of_bader_electrons_with_the_hole": 0.32, "correction_for_the_hole's_images_already_included_eV": 2.35}}, {"line": "Cl 2p3/2", "atom": "Cl3", "which_is": "Cl in Cl2HSi, bonded to Si, and to Ga of the surface", "atoms_like_it_with_itself": 1, "bond_lengths_ang": {"Si": [2.11], "surface Ga": [2.6]}, "height_over_the_clean_face's_outermost_heavy_atom_ang": 1.9, "binding_energy_eV": {"r²SCAN": 206.65, "HSE06": 206.68, "PBEsol": 206.54}, "shifts": [{"from": "free SiHCl3's Cl bonded to Si", "eV": {"r²SCAN": 0.05, "HSE06": 0.08, "PBEsol": -0.05}, "initial-state_part_in_r²SCAN_eV": 1.51, "final-state_part_in_r²SCAN_eV": -1.46}], "in_r²SCAN": {"bader_charge_without_and_with_the_hole_e": [-0.72, 0.0], "species'_gain_of_bader_electrons_with_the_hole": 0.19, "correction_for_the_hole's_images_already_included_eV": 2.44}}, {"line": "Cl 2p3/2", "atom": "Cl4", "which_is": "Cl in Cl2HSi, bonded to Si", "atoms_like_it_with_itself": 1, "bond_lengths_ang": {"Si": [2.03]}, "height_over_the_clean_face's_outermost_heavy_atom_ang": 2.3, "binding_energy_eV": {"r²SCAN": 206.41, "HSE06": 206.43, "PBEsol": 206.33}, "shifts": [{"from": "free SiHCl3's Cl bonded to Si", "eV": {"r²SCAN": -0.19, "HSE06": -0.17, "PBEsol": -0.26}, "initial-state_part_in_r²SCAN_eV": 0.97, "final-state_part_in_r²SCAN_eV": -1.16}], "in_r²SCAN": {"bader_charge_without_and_with_the_hole_e": [-0.72, 0.04], "species'_gain_of_bader_electrons_with_the_hole": 0.16, "correction_for_the_hole's_images_already_included_eV": 2.52}}, {"line": "Ga 2p3/2", "atom": "Ga5", "which_is": "surface Ga bonded to 3 O, and to Cl of the species", "atoms_like_it_with_itself": 2, "bond_lengths_ang": {"O": [1.76, 1.83, 1.87], "species Cl": [2.41]}, "height_over_the_clean_face's_outermost_heavy_atom_ang": -0.1, "binding_energy_eV": {"r²SCAN": 1123.29, "HSE06": 1123.38, "PBEsol": 1123.09}, "shifts": [{"from": "the substrate's own line", "eV": {"r²SCAN": 0.18, "HSE06": 0.17, "PBEsol": 0.2}, "initial-state_part_in_r²SCAN_eV": 0.24, "final-state_part_in_r²SCAN_eV": -0.06}], "in_r²SCAN": {"bader_charge_without_and_with_the_hole_e": [1.82, 2.18], "range_of_the_like_atoms'_initial-state_shifts_from_this_one_eV": [0.0, 0.28], "correction_for_the_hole's_images_already_included_eV": 2.2}}, {"line": "Ga 2p3/2", "atom": "Ga6", "which_is": "surface Ga bonded to 3 O, and to Cl of the species", "atoms_like_it_with_itself": 1, "bond_lengths_ang": {"O": [1.8, 1.81, 1.88], "species Cl": [2.27]}, "height_over_the_clean_face's_outermost_heavy_atom_ang": -0.1, "binding_energy_eV": {"r²SCAN": 1124.09, "HSE06": 1124.19, "PBEsol": 1123.86}, "shifts": [{"from": "the substrate's own line", "eV": {"r²SCAN": 0.98, "HSE06": 0.98, "PBEsol": 0.96}, "initial-state_part_in_r²SCAN_eV": 1.03, "final-state_part_in_r²SCAN_eV": -0.05}], "in_r²SCAN": {"bader_charge_without_and_with_the_hole_e": [1.85, 2.21], "correction_for_the_hole's_images_already_included_eV": 2.23}}, {"line": "O 1s", "atom": "O7", "which_is": "surface O bonded to Ga, and to Si of the species", "atoms_like_it_with_itself": 1, "bond_lengths_ang": {"Ga": [1.88], "species Si": [1.61]}, "height_over_the_clean_face's_outermost_heavy_atom_ang": 0.3, "binding_energy_eV": {"r²SCAN": 538.0, "HSE06": 537.98, "PBEsol": 537.97}, "shifts": [{"from": "the substrate's own line", "eV": {"r²SCAN": 1.66, "HSE06": 1.68, "PBEsol": 1.55}, "initial-state_part_in_r²SCAN_eV": 1.32, "final-state_part_in_r²SCAN_eV": 0.34}], "in_r²SCAN": {"bader_charge_without_and_with_the_hole_e": [-1.48, -0.87], "correction_for_the_hole's_images_already_included_eV": 2.31}}], "agreement_of_the_functionals": {"shifts_whose_sign_they_agree_on": 6, "shifts_whose_sign_they_disagree_on": 0, "other_shifts_within_0.1_eV_of_zero_in_one_or_more": 1, "their_mean_span": "0.08 eV, or 12% of the shifts' mean size"}, "clean_face's_top_atoms'_binding_energies_in_r²SCAN_eV": ["O bonded to 2 Ga, 0.0 Å deep: 535.48", "Ga bonded to 3 O, 0.4 Å deep: 1123.61", "O bonded to 3 Ga, 0.0 Å deep: 536.66", "Ga bonded to 4 O, 0.4 Å deep: 1123.31", "Ga bonded to 6 O, 1.5 Å deep: 1123.10", "O bonded to 4 Ga, 1.7 Å deep: 536.50", "Ga bonded to 4 O, 1.5 Å deep: 1122.93", "O bonded to 3 Ga, 1.7 Å deep: 536.18"], "structure": {"about": "In Å, with z along the outward normal. The atoms with lines are numbered, and the rest of the species and the slab's nearest atoms follow.", "cell_ang": [[11.595, 0.0, 0.0], [-2.913, 11.854, 0.0], [0.0, 0.0, 21.0]], "atoms": ["Si1 0.00 0.00 0.00", "Cl2 -3.55 -1.68 -0.19", "Cl3 1.40 -1.57 0.11", "Cl4 0.84 1.77 0.55", "Ga5 -4.82 -2.83 -1.88", "Ga6 -2.39 -0.62 -1.83", "O7 -0.65 0.01 -1.48", "H -0.99 -0.35 1.03", "O -6.46 -3.44 -1.70", "O -3.60 0.72 -1.92", "O -2.12 -1.61 -3.33", "O -3.41 -3.98 -1.95", "O -4.80 -1.64 -3.32", "Ga 0.81 0.22 -3.41", "Ga 0.88 -2.97 -2.02", "O 2.14 0.59 -1.90", "O 0.92 -1.68 -3.35", "Ga -4.91 -2.64 -4.91", "Ga -2.09 -0.62 -4.92", "Ga -7.58 -3.51 -3.15", "Ga 2.26 2.48 -2.20", "Ga -5.11 0.28 -3.26", "O 0.79 2.16 -3.36", "O 2.42 -3.90 -1.84", "Ga -3.55 -5.78 -2.25", "O -4.88 -5.63 -3.57", "Ga -1.89 -3.57 -3.25", "Ga -3.48 2.52 -2.25", "O -0.46 0.22 -4.84", "O -0.73 -3.58 -1.79", "O -2.14 2.34 -3.56", "O -6.55 -3.46 -4.81"]}, "run_times": ["the ground state of a slab in VASP, in PBEsol and then r²SCAN and then HSE06, with its answer to a field (125 atoms): 2,392 s on 16 vCPUs (AMD EPYC).", "a core hole of a slab in VASP, in PBEsol and then r²SCAN and then HSE06, 7 runs (125 atoms): 1,499 to 2,682 s each on 16 vCPUs (AMD EPYC, Intel Xeon)."]}